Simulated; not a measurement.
{"formula": "Tl3AgS2", "space_group": "C2/m", "property": "band gap", "method": {"name": "HSE06, without phonons or spin–orbit coupling, but for the values that name the coupling", "program": "dft", "known_error": "In our tests on 80 compounds of Cu or Ag, HSE06 missed the measured gap by 0.35 eV on average, and was usually too narrow."}, "notes": ["HSE06's band edges were sought on its k-mesh, at points where the ground state's bands lie at or near their edges, and where its own levels pointed to a narrower gap. So a place that symmetry doesn't fix is usually taken from those bands, and is only rough.", "The change that spin–orbit coupling makes to the gap is from HSE06 made self-consistent with it.", "Coordinates of k are in the reciprocal axes of the conventional cell."], "values": {"band_gap_eV": 1.21, "gap_type": "indirect", "valence_top_at": "near k = (0.55, 0.09, −0.13)", "conduction_bottom_at": "near k = (0.56, 0.46, −0.54)", "least_direct_gap_eV": 1.62, "least_direct_gap_at": "near k = (0.38, 0, −0.27)", "band_gap_with_spin_orbit_eV": 1.12, "least_direct_gap_with_spin_orbit_eV": 1.51}, "structure": {"cell": {"a": 16.779, "b": 4.042, "c": 11.495, "beta": 122.86}, "sites": [["Tl", "4i", 0.0513, 0, 0.2355], ["Tl", "4i", 0.233, 0, 0.6394], ["Tl", "4i", 0.3532, 0, -0.0058], ["Ag", "4i", 0.4249, 0, 0.3529], ["S", "4i", 0.1469, 0, 0.822], ["S", "4i", 0.3925, 0, 0.5512]], "relaxed_in": "r²SCAN+rVV10", "starting_structure": "a calculated one from the Alexandria database"}, "ground_state": {"method": "r²SCAN+rVV10", "program": "dft", "energy_above_hull_meV_per_atom": 38, "band_gap_eV": 0.9, "band_gap_with_spin_orbit_eV": 0.81, "magnetic_order": "none"}, "notes_on_the_results": {"notes": ["The remaining notes are on the crystal's structure and ground state.", "Another structure of this formula, one built by analogy with a form of Tl₃AgTe₂, in space group P2_1/c, lies 15 meV per atom below the crystal."]}, "run_times": {"this_property": ["HSE06 single point with band energies, 2 runs (12 atoms): 26 s (16 k-points, bands at 3 k-points) and 42 s (54 k-points, bands at 9 k-points) on 16 vCPUs (Intel Xeon).", "HSE06 single point (12 atoms, 54 k-points): 35 s on 16 vCPUs (Intel Xeon).", "HSE06+SOC single point with band energies (12 atoms, 16 k-points, bands at 3 k-points): 85 s on 32 vCPUs (Intel Xeon).", "Together these used 73 vCPU-minutes."]}}